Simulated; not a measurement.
{"formula": "BaSrIn6", "space_group": "P-6m2", "property": "orbital make-up of the electronic states", "method": {"name": "r²SCAN, with Löwdin's projections of the states", "program": "our DFT code", "known_error": "In our tests on 61 crystals, our DFT code and VASP agreed within 0.05 eV on a centre and 1 point on a share nine times in ten, but another choice of orbitals often changes a share by 10 to 60% of itself, and typically moves a centre by 0.1 eV, or by 0.3 for an early metal's d and 0.7 for a metal's p."}, "notes": ["Our DFT code projects the states on free atoms' orbitals, made orthogonal by Löwdin's method, and our own script averages over energy, so counts and shares are approximate.", "A shell's centre is the mean energy of the middle 80% of its filled states, over all its element's atoms, and its marks are the means around their 10% and 90% points. Its count includes its share of the bonds, so a formally empty shell has one too.", "Energies are from the Fermi level, and states are counted down to −17 eV. A shell may have gaps between its marks, so its centre is a mean and needn't be a level. Weight in a distant band can pull a mark far out, and the centre too.", "Densities of states are of both spins, and are converged to about 5%, except beside narrow peaks and in dips. Those at the Fermi level are averaged over about 0.1 eV, so beside a steep edge they take in its tail.", "The rest of the states lies in shells that aren't named, such as most elements' outer s, or in no orbital, as between the atoms. Most metals' empty p shells aren't projected on, so their neighbours' counts and shares take in part of that weight.", "The empty d shells of Ba and Sr are projected on for the shares, and not for the counts.", "The d shells of Ba and Sr are wide enough to take in part of the neighbours' states, so their weight at the Fermi level can be too high.", "These states are calculated without spin–orbit coupling, which would split Ba 5p and In 5p."], "values": {"filled_shells": {"Ba 5p": {"electrons_per_atom": 5.9, "centre_eV": -13.58, "lower_mark_eV": -13.7, "upper_mark_eV": -13.1}, "In 5s": {"electrons_per_atom": 1.3, "centre_eV": -4.78, "lower_mark_eV": -8.1, "upper_mark_eV": -1.5}, "In 5p": {"electrons_per_atom": 2.1, "centre_eV": -2.39, "lower_mark_eV": -6.9, "upper_mark_eV": -0.3}}, "states_at_the_fermi_level_per_eV_per_atom": 0.5, "mean_states_per_eV_per_atom_in_ranges_from_the_fermi_level": {"−1.5 to 0 eV": 0.6, "−0.3 to 0 eV": 0.65, "0 to 0.3 eV": 0.43, "0 to 1.5 eV": 0.38}, "shares_at_the_fermi_level_percent": {"In 5p": 62, "Ba 5d": 15, "Sr 4d": 14, "In 5s": 7, "the rest": 2}, "states_at_the_fermi_level_per_eV_per_atom_of_its_element": {"Ba 5d": 0.61, "Sr 4d": 0.55, "In 5s": 0.049, "In 5p": 0.42}}, "structure": {"cell": {"a": 7.543, "c": 4.99}, "sites": [["Ba", "1a", 0, 0, 0], ["Sr", "1d", "1/3", "2/3", 0.5], ["In", "3j", 0.5209, 0.4791, 0], ["In", "3k", 0.808, 0.192, 0.5]], "relaxed_in": "r²SCAN", "starting_structure": "a calculated one from the Alexandria database"}, "ground_state": {"method": "r²SCAN", "program": "our DFT code", "energy_above_hull_meV_per_atom": 101, "magnetic_order": "none"}, "notes_on_the_results": {"notes": ["Within 1.5 eV of the Fermi level the density of states, per eV and atom and averaged over about 0.1 eV, is highest (0.67) at −0.45 eV. It stays above half of that from −1.93 to +0.53 eV, which reaches beyond those 1.5 eV. Within 1.5 eV of the Fermi level it is lowest (0.28) at +0.70 eV."]}, "run_times": {"this_property": ["Our DFT code, r²SCAN single point with density of states, 2 runs (8 atoms, 252 k-points, 1,300-point k-mesh for the density of states): 78 to 79 s each on 4 vCPUs (AMD EPYC).", "Of these, the runs added for the analysis of the shells (methods run: r²SCAN) used 5.3 vCPU-minutes.", "Of these, the runs added for the analysis of the Fermi level (methods run: r²SCAN) used 5.2 vCPU-minutes.", "A calculation may also rest on runs that weren't added for it."]}}